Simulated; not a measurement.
{"formula": "AgTaF6", "space_group": "P-31c", "property": "electric field gradients and quadrupole couplings", "method": {"name": "r²SCAN", "program": "dft", "known_error": "In our tests on 74 crystals, 83 quadrupole couplings of various elements lay typically 10% from the measured ones, and within 25% four times in five, though small ones can be far off."}, "notes": ["The gradients are for atoms at rest. Vzz is the tensor's principal value of largest size. A coupling is the size of eQVzz/h, for the isotope's tabulated quadrupole moment Q (Stone, IAEA, INDC(NDS)-0833, 2021).", "Spin–orbit coupling is left out, which can move the gradients at and beside Ta. In our tests it moved some heavy elements' by next to nothing, and Bi's in Bi₂Se₃ by over half.", "The remaining notes are on the crystal's structure and ground state.", "r²SCAN puts Cu's and Ag's filled d levels too high, so such a compound's gap is typically 1 to 2 eV too narrow, and can close.", "With spin–orbit coupling a gap in r²SCAN is usually too narrow, so it needn't be nearer the real one than the gap without."], "values": {"sites": {"Ag": {"Vzz_1e21_V_per_m2": -2.75, "asymmetry": 0.0}, "Ta": {"Vzz_1e21_V_per_m2": -3.34, "asymmetry": 0.0, "Vzz_axis": "along c", "isotope": "181Ta", "quadrupole_coupling_size_MHz": 256, "highest_NQR_line_MHz": 54.9}, "F": {"Vzz_1e21_V_per_m2": 5.1, "asymmetry": 0.18}}}, "structure": {"cell": {"a": 5.284, "c": 10.812}, "sites": [["Ag", "2c", "1/3", "2/3", 0.25], ["Ta", "2b", 0, 0, 0], ["F", "12i", 0.0047, 0.2957, 0.103]], "relaxed_in": "r²SCAN", "starting_structure": "a calculated one from the Alexandria database"}, "ground_state": {"method": "r²SCAN", "program": "dft", "energy_above_hull_meV_per_atom": 6, "magnetic_order": "none"}, "notes_on_the_results": {"notes": ["By Löwdin's projections, Ta's d orbitals hold 2.51 electrons, and dxy + dx²−y² − (dxz + dyz)/2 − dz² is −0.01, with z along the axis of Vzz. These counts move charge from anions to cations, so they compare only between sites with like neighbours, and to about 0.03 electron. A positive imbalance makes Vzz more positive, but uneven p orbitals, which aren't counted, often outweigh it.", "The remaining notes are on the crystal's structure and ground state.", "The crystal lies 6 meV per atom above another structure of this formula, a measured one (COD 1509333) in space group P4_2/mcm."]}, "run_times": {"this_property": ["r²SCAN single point with electric field gradients (16 atoms, 196 k-points): 11 s on 4 vCPUs (AMD EPYC).", "r²SCAN single point (16 atoms, 196 k-points): 14 s on 4 vCPUs (AMD EPYC).", "Together these used 1.7 vCPU-minutes."]}}